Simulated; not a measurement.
{"formula": "Ba4S", "space_group": "Pm-3m", "property": "plasma frequency and Fermi velocity", "method": {"name": "r²SCAN+rVV10", "program": "The DFT code and BoltzTraP2 26.3.1", "known_error": "In our tests on 28 metals, its plasma frequencies missed the measured ones by 13% in the median and were mostly too high, most of all in the magnets Fe and FeSn, at 1.7 and 2.6 times the measured."}, "notes": ["BoltzTraP2 interpolated the bands from 120 irreducible k-points. The sums over the Fermi surface are at 300 K, without spin–orbit coupling. The plasma frequency is Drude's, unscreened. All electrons are taken to have one mean free path λ, which isn't calculated. Correlations that make electrons heavier are left out.", "These are the figures of the magnetic order that is given, and can change much with that order."], "caution": "The crystal's structure or ground state is in some doubt; see the notes after the results.", "structure": {"cell": {"a": 6.363}, "sites": [["Ba", "1a", 0, 0, 0], ["Ba", "3c", 0, 0.5, 0.5], ["S", "1b", 0.5, 0.5, 0.5]], "relaxed_in": "r²SCAN+rVV10", "starting_structure": "a calculated one from the Alexandria database"}, "values": {"plasma_frequency_eV": 2.04, "rms_fermi_velocity_1e5_m_per_s": 2.8, "resistivity_times_mean_free_path_1e-16_ohm_m2": 34.0}, "ground_state": {"method": "r²SCAN+rVV10", "program": "dft", "energy_above_hull_meV_per_atom": 105, "magnetic_order": "antiferromagnetic"}, "notes_on_the_results": {"notes": ["On their own k-mesh, these sums have 1.04 states per eV and atom at the Fermi level.", "The remaining notes are on the crystal's structure and ground state.", "Only some starts reach its moments, and DFT often gives such a metal moments that the real one lacks, so this one's may not be real."]}, "run_times": {"this_property": ["r²SCAN+rVV10 single point with band energies, 7 runs (10 atoms, 6×6×6 k-mesh, spin-polarised): from 9 s (bands at 16 k-points) to 76 s (bands at 320 k-points) on 16 vCPUs (AMD EPYC), summing to 3.8 min.", "BoltzTraP2, band interpolation and Boltzmann transport, 4 runs (10 atoms, 16 bands): from 3 s (22 irreducible k-points) to 5 s (16 irreducible k-points) on 4 vCPUs (Intel Xeon), summing to 15 s.", "Together these used 62 vCPU-minutes."]}}